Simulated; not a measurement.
{"formula": "Ta2P", "space_group": "Pnnm", "property": "electric field gradients and quadrupole couplings", "method": {"name": "r²SCAN", "program": "dft", "known_error": "In our tests on 74 crystals, 83 quadrupole couplings of various elements lay typically 10% from the measured ones, and within 25% four times in five, though small ones can be far off."}, "notes": ["The gradients are for atoms at rest. Vzz is the tensor's principal value of largest size. A coupling is the size of eQVzz/h, for the isotope's tabulated quadrupole moment Q (Stone, IAEA, INDC(NDS)-0833, 2021). A site's number counts its element's sites in the structure's order.", "Spin–orbit coupling is left out, which can move the gradients at and beside Ta. In our tests it moved some heavy elements' by next to nothing, and Bi's in Bi₂Se₃ by over half."], "caution": "Some of these results are doubtful; see the notes after them.", "values": {"sites": {"Ta1": {"Vzz_1e21_V_per_m2": -7.7, "asymmetry": 0.42, "Vzz_axis": "along c", "isotope": "181Ta", "quadrupole_coupling_size_MHz": 590, "highest_NQR_line_MHz": 124}, "Ta2": {"Vzz_1e21_V_per_m2": -16.6, "asymmetry": 0.3, "Vzz_axis": "at 69° to its shortest bond (to P)", "isotope": "181Ta", "quadrupole_coupling_size_MHz": 1274, "highest_NQR_line_MHz": 271}, "Ta3": {"Vzz_1e21_V_per_m2": -12.3, "asymmetry": 0.43, "Vzz_axis": "at 32° to its shortest bond (to P)", "isotope": "181Ta", "quadrupole_coupling_size_MHz": 944, "highest_NQR_line_MHz": 198}, "Ta4": {"Vzz_1e21_V_per_m2": -8.65, "asymmetry": 0.21, "Vzz_axis": "at 60° to its shortest bond (to P)", "isotope": "181Ta", "quadrupole_coupling_size_MHz": 663, "highest_NQR_line_MHz": 142}, "Ta5": {"Vzz_1e21_V_per_m2": 14.4, "asymmetry": 0.4, "Vzz_axis": "towards a neighbouring P", "isotope": "181Ta", "quadrupole_coupling_size_MHz": 1103, "highest_NQR_line_MHz": 232}, "Ta6": {"Vzz_1e21_V_per_m2": -5.28, "asymmetry": 0.37, "Vzz_axis": "at 86° to its shortest bond (to P)", "isotope": "181Ta", "quadrupole_coupling_size_MHz": 405, "highest_NQR_line_MHz": 85.6}, "P1": {"Vzz_1e21_V_per_m2": 1.4, "asymmetry": 0.26}, "P2": {"Vzz_1e21_V_per_m2": -0.93, "asymmetry": 0.64}, "P3": {"Vzz_1e21_V_per_m2": -2.2, "asymmetry": 0.79}}}, "structure": {"cell": {"a": 11.572, "b": 14.433, "c": 3.406}, "sites": [["Ta", "4g", 0.0294, 0.1098, 0], ["Ta", "4g", 0.088, 0.5798, 0], ["Ta", "4g", 0.3049, 0.7055, 0], ["Ta", "4g", 0.3487, 0.4774, 0], ["Ta", "4g", 0.3788, 0.9228, 0], ["Ta", "4g", 0.4201, 0.2451, 0], ["P", "4g", 0.076, 0.2951, 0], ["P", "4g", 0.1851, 0.8486, 0], ["P", "4g", 0.2548, 0.084, 0]], "relaxed_in": "r²SCAN", "starting_structure": "a calculated one from the Materials Project"}, "ground_state": {"method": "r²SCAN", "program": "dft", "energy_above_hull_meV_per_atom": 0, "magnetic_order": "none"}, "notes_on_the_results": {"notes": ["By Löwdin's projections, Ta2's d orbitals hold 4.26 electrons, and dxy + dx²−y² − (dxz + dyz)/2 − dz² is −0.02, with z along the axis of Vzz; Ta3's d orbitals hold 4.31 electrons, and dxy + dx²−y² − (dxz + dyz)/2 − dz² is −0.11, with z along the axis of Vzz; Ta5's d orbitals hold 4.18 electrons, and dxy + dx²−y² − (dxz + dyz)/2 − dz² is +0.13, with z along the axis of Vzz. These counts move charge from anions to cations, so they compare only between sites with like neighbours, and to about 0.03 electron. A positive imbalance makes Vzz more positive, but uneven p orbitals, which aren't counted, often outweigh it.", "At P1, P2 and P3, a coarser mesh of k-points may change the gradient by up to a quarter, or by 0.04 × 10²¹ V/m² where it is small."]}, "run_times": {"this_property": ["r²SCAN single point with electric field gradients, 2 runs (36 atoms): 21 s (108 k-points) and 37 s (192 k-points) on 16 vCPUs (AMD EPYC).", "r²SCAN single point (36 atoms, 180 k-points): 46 s on 16 vCPUs (AMD EPYC).", "Together these used 28 vCPU-minutes."]}}